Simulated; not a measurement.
{"formula": "SmHS", "space_group": "P-6m2", "property": "orbital make-up of the electronic states", "method": {"name": "r²SCAN, with Löwdin's projections of the states", "program": "our DFT code", "known_error": "In our tests on 61 crystals, our DFT code and VASP agreed within 0.05 eV on a centre and 1 point on a share nine times in ten, but another choice of orbitals often changes a share by 10 to 60% of itself, and typically moves a centre by 0.1 eV, or by 0.3 for an early metal's d and 0.7 for a metal's p."}, "notes": ["Our DFT code projects the states on free atoms' orbitals, made orthogonal by Löwdin's method, and our own script averages over energy, so counts and shares are approximate.", "A shell's centre is the mean energy of the middle 80% of its filled states, over all its element's atoms, and its marks are the means around their 10% and 90% points. Its count includes its share of the bonds, so a formally empty shell has one too.", "Energies are from the valence-band top, and states are counted down to −12 eV, or −17 for Sm 5d and S 3p. A shell may have gaps between its marks, so its centre is a mean and needn't be a level. Weight in a distant band can pull a mark far out, and the centre too.", "The shares of the highest filled and the lowest empty state are means over any states that are degenerate with them. Those within 0.3 eV can differ, since a flatter band nearby can outweigh that state.", "The rest of the states lies in shells that aren't named, such as most elements' outer s, or in no orbital, as between the atoms. Most metals' empty p shells aren't projected on, so their neighbours' counts and shares take in part of that weight.", "The d shell of Sm is wide enough to take in part of the neighbours' states, so its weight in the filled states can be too high.", "The remaining notes are on the crystal's structure and ground state.", "Sm is calculated as trivalent, with its 4f electrons held in the core, so their moment and levels are left out. Its PAW file is pslibrary's, regenerated with an added f projector that was set by agreement with VASP.", "Sm's empty 4f level may really lie below the conduction band, and narrow the gap.", "The gap in r²SCAN is usually too narrow, unless a real 4f level lies inside it."], "values": {"filled_shells": {"Sm 5d": {"electrons_per_atom": 2.0, "centre_eV": null, "lower_mark_eV": null, "upper_mark_eV": -1.4}, "H 1s": {"electrons_per_atom": 1.1, "centre_eV": -2.7, "lower_mark_eV": -4.3, "upper_mark_eV": -1.2}, "S 3p": {"electrons_per_atom": 4.7, "centre_eV": -2.26, "lower_mark_eV": -3.9, "upper_mark_eV": -1.3}}, "shares_within_0.3_eV_of_the_valence_band_top_percent": {"S 3p": 48, "H 1s": 38, "Sm 5d": 12, "the rest": 1}, "shares_within_0.3_eV_of_the_conduction_band_bottom_percent": {"Sm 5d": 61, "H 1s": 11, "S 3p": 3, "the rest": 25}, "shares_of_the_highest_filled_state_percent": {"S 3p": 50, "H 1s": 42, "Sm 5d": 7, "the rest": 1}, "shares_of_the_lowest_empty_state_percent": {"Sm 5d": 63, "H 1s": 11, "the rest": 26}}, "structure": {"cell": {"a": 3.839, "c": 3.824}, "sites": [["Sm", "1a", 0, 0, 0], ["H", "1c", "1/3", "2/3", 0], ["S", "1f", "2/3", "1/3", 0.5]], "relaxed_in": "r²SCAN", "starting_structure": "a calculated one from the Alexandria database"}, "ground_state": {"method": "r²SCAN", "program": "our DFT code", "energy_above_hull_meV_per_atom": 0, "magnetic_order_without_4f_moments": "none"}, "notes_on_the_results": {"notes": ["Part of Sm 5d lies far down, among the s bands, which pull its lower mark down to −8.4 eV, and can pull its centre too, which comes out at −2.70 eV, so neither is given as a value."]}, "run_times": {"this_property": ["Our DFT code, r²SCAN single point with density of states (3 atoms, 448 k-points, 4,335-point k-mesh for the density of states): 13 s on 4 vCPUs (Intel Xeon)."]}}